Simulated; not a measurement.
{"formula": "FeAu2InO6", "space_group": "C2/c", "property": "refractive index and optical absorption", "method": {"name": "r²SCAN+U by independent particles, moved to HSE06's gap, without excitons, local fields, phonons or spin–orbit coupling", "program": "dft", "known_error": "We have no test on magnets, and in our tests on 54 other crystals with direct gaps over 1.2 eV, it missed the refractive index measured below the gap by 3% on average."}, "notes": ["In a magnet one shift for all transitions is crude, and those within an ion's own shell, which colour many such crystals, are missing. If p, d or f levels of Au form a band edge, spin–orbit coupling mixes them, which can brighten a weak or forbidden transition, though not one that parity forbids, and can shrink the spread between polarisations.", "The onsets share the error of HSE06's gap. In our tests on 44 magnetic insulators of 3d metals, HSE06 missed the measured gap, mostly an edge of absorption, by 0.7 eV on average, and was usually too wide.", "Coordinates of k are in the reciprocal axes of the conventional cell.", "The remaining notes are on the crystal's structure and ground state.", "In our tests on oxides, the gap in r²SCAN with a U missed measured ones by 0.5 eV on average, and was about as often too wide as too narrow.", "r²SCAN+U can choose the wrong magnetic order, or give one to a crystal that really has none."], "values": {"refractive_index_at_long_wavelengths": 2.47, "electronic_permittivity": 6.12, "refractive_index_at_589_nm": 2.64, "refractive_index_at_589_nm_by_polarisation": {"along c": 2.26, "along b": 2.79, "perpendicular to the bc plane": 2.83}, "birefringence_at_long_wavelengths": 0.479, "birefringence_at_589_nm": 0.57, "abbe_number": null, "onset_of_direct_absorption_at_1_per_μm_eV": 2.53, "onset_above_band_gap_eV": 0.23, "onset_of_direct_absorption_at_10_per_μm_eV": 3.4, "direct_absorption_at_589_nm_per_μm": 0, "efficiency_of_an_ideal_solar_cell_0.5_μm_thick_by_direct_absorption_percent": 11.0}, "structure": {"cell": {"a": 12.034, "b": 7.229, "c": 5.815, "beta": 106.51}, "sites": [["Fe", "4e", 0, 0.1124, 0.25], ["Au", "8f", 0.2466, 0.3712, 0.2557], ["In", "4e", 0, 0.6308, 0.25], ["O", "8f", 0.0743, 0.3303, 0.131], ["O", "8f", 0.0858, 0.0784, 0.6153], ["O", "8f", 0.185, 0.3769, 0.7635]], "relaxed_in": "r²SCAN+U (U = 2.5 eV on Fe)", "starting_structure": "a calculated one from the Alexandria database"}, "ground_state": {"method": "r²SCAN+U", "program": "dft", "energy_above_hull_meV_per_atom": 70, "magnetic_order": "antiferromagnetic"}, "notes_on_the_results": {"notes": ["Every transition is moved up by 1.12 eV, which makes the least direct gap 2.31 eV, as in HSE06. That is also its band gap.", "The transition across r²SCAN+U's least direct gap, at a point near k = (0, 0, 0.44), is forbidden or nearly so: its Kane energy 2|p|²/m is under 0.01 eV. The first transition at that point whose mean Kane energy is 1 eV or more lies 1.88 eV higher.", "Some polarisation reaches 1 per μm at 2.51 eV, and at 2.70 eV all of them do, a spread of 0.19 eV. The first polarisation lies along b and the last at 30° from a, 90° apart.", "Up to 9 eV, the mean ε₂, smoothed by 0.1 eV, has a peak of 8.6 at 5.3 eV.", "The mean index rises by 0.1647 from 656 to 486 nm, for an Abbe number of 9.9, which doesn't count, since the crystal absorbs at or near those wavelengths.", "Sunlight (AM1.5G) offers 8.9 mA/cm² above the band gap of 2.31 eV, of which a film 500 nm thick on a mirror, with no reflection at its front, absorbs 6.0. With only the radiative loss of a perfect absorber with that gap, a film's efficiency would be 11.0%."]}, "run_times": {"this_property": ["HSE06 single point with band energies (20 atoms, 36 k-points, bands at 6 k-points, spin-polarised): 77 s on 16 vCPUs (AMD EPYC).", "r²SCAN+U single point with independent-particle optics (20 atoms, 150 k-points, 168 bands, k·p interpolation between the k-points, spin-polarised): 1.7 min on 16 vCPUs (AMD EPYC).", "r²SCAN+U single point with independent-particle optics (20 atoms, 150 k-points, 1 k-point for the optics, 36 empty bands, spin-polarised): 85 s on 16 vCPUs (AMD EPYC).", "Together these used 71 vCPU-minutes."]}}